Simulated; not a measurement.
{"formula": "TiVInC", "space_group": "P6_3mc", "property": "magnetic moments under pressure", "method": {"name": "r²SCAN, from cells of slightly less and more volume with the shape and atoms relaxed, at 0 K", "program": "dft", "known_error": "In our tests of r²SCAN on three strongly magnetic metals, the net moment's fall with pressure was within 12% of the measured one in two of them, but three times too small in YFe₂, and in 29 crystals whose d ln m/d ln V was 1 or more, another meta-GGA found no magnetic order in half, and typically differed by a factor of two in the rest."}, "caution": "The crystal's structure or ground state is in some doubt; see the notes after the results.", "structure": {"cell": {"a": 3.076, "c": 13.797}, "sites": [["Ti", "2b", "1/3", "2/3", 0], ["V", "2b", "1/3", "2/3", 0.3443], ["In", "2b", "1/3", "2/3", 0.6762], ["C", "2a", 0, 0, 0.4182]], "relaxed_in": "r²SCAN", "starting_structure": "a calculated one from the Open Quantum Materials Database"}, "values": {"log_moment_slope_with_log_volume": 3.58, "hydrostatic_bulk_modulus_GPa": 140}, "ground_state": {"method": "r²SCAN", "program": "dft", "energy_above_hull_meV_per_atom": 4, "magnetic_order": "antiferromagnetic", "kind_of_order_is_decided_in_this_method": false}, "notes_on_the_results": {"notes": ["With 2% less and more volume (steps of 0.02 in ln V), and the shape and atoms relaxed, in the same magnetic order, the pressure changes by +2.91 and −2.69 GPa, which is a bulk modulus of 140 GPa. Each 1% of volume changes a by 0.35% and c by 0.30%.", "The integral of the spin density's size, which is 0.18 μB per atom, changes by −6.18% when squeezed and by +8.15% when stretched, so d ln m/d ln V is 3.58.", "The remaining notes are on the crystal's structure and ground state.", "The magnetic order is undecided, since the lowest states are too close to rank with confidence. DFT often gives a metal weak moments that the real one lacks, so this one's may not be real."]}, "run_times": {"this_property": ["r²SCAN relaxation in a fixed cell, 7 runs (8 atoms, 1,024 k-points, spin-polarised): from 26 s (3 steps) to 80 s (4 steps) on 16 vCPUs, summing to 5.3 min."]}}